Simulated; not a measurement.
{"formula": "Y2MnN3", "space_group": "Immm", "property": "band gap and magnetic moments under pressure", "method": {"name": "r²SCAN, from cells of slightly less and more volume with the shape and atoms relaxed, at 0 K", "program": "dft", "known_error": "In our tests of r²SCAN on nine mostly stiff crystals without moments, the gap's dE/d ln V was on average 1.0 eV from the measured one and its dE/dP 7 meV per GPa, though a soft crystal's error per GPa can be many times that, and those tests say nothing of a magnet's slopes."}, "notes": ["The remaining notes are on the crystal's structure and ground state.", "r²SCAN can choose the wrong magnetic order, or give one to a crystal that really has none."], "caution": "The crystal's structure or ground state is in some doubt; see the notes after the results.", "values": {"gap_slope_with_pressure_meV_per_GPa": -15.9, "gap_slope_with_log_volume_eV": 2.7, "least_direct_gap_slope_with_log_volume_eV": 2.35, "log_moment_slope_with_log_volume": 0.53, "hydrostatic_bulk_modulus_GPa": 170}, "structure": {"cell": {"a": 3.322, "b": 3.743, "c": 12.404}, "sites": [["Y", "4i", 0, 0, 0.3484], ["Mn", "2a", 0, 0, 0], ["N", "2d", 0.5, 0, 0.5], ["N", "4i", 0, 0, 0.1618]], "relaxed_in": "r²SCAN", "starting_structure": "a guess, made by putting other elements into another crystal's structure, and relaxing or resizing it with learned potentials"}, "ground_state": {"method": "r²SCAN", "program": "dft", "energy_above_hull_meV_per_atom": 28, "band_gap_eV": 0.18, "magnetic_order": "antiferromagnetic"}, "notes_on_the_results": {"notes": ["With 1% less and more volume (steps of 0.01 in ln V), and the shape and atoms relaxed, in the same magnetic order, the pressure changes by +1.73 and −1.67 GPa, which is a bulk modulus of 170 GPa. Each 1% of volume changes a by 0.47%, b by 0.26% and c by 0.27%.", "The r²SCAN gap changes by −27 meV when squeezed and by +27 meV when stretched, so dE/d ln V is 2.70 eV and dE/dP is −15.9 meV per GPa.", "The least direct gap changes by −24 meV when squeezed and by +23 meV when stretched, so its dE/d ln V is 2.35 eV and its dE/dP is −13.8 meV per GPa.", "The integral of the spin density's size, which is 0.62 μB per atom, changes by −0.54% when squeezed and by +0.53% when stretched, so d ln m/d ln V is 0.53.", "The remaining notes are on the crystal's structure and ground state.", "Calculated moments can open a gap as narrow as this crystal's in one that is really a metal, as r²SCAN's do in TaSe₂, though a real gap may also be wider."]}, "run_times": {"this_property": ["r²SCAN relaxation in a fixed cell, 7 runs (12 atoms, 256 k-points, spin-polarised): from 8 s (1 step) to 18 s (4 steps) on 16 vCPUs (AMD EPYC), summing to 89 s.", "r²SCAN single point with band energies, 3 runs (12 atoms, 256 k-points, bands at 272 k-points, spin-polarised): 16 to 21 s each on 16 vCPUs (AMD EPYC), summing to 54 s.", "Together these used 38 vCPU-minutes."]}}